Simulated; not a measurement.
{"formula": "Rb2PuF7", "space_group": "C2/c", "property": "electric field gradients and quadrupole couplings", "method": {"name": "r²SCAN+U (U = 1 eV on Pu)", "program": "dft", "known_error": "In our tests on 74 crystals, none a known magnet or with a U, 83 quadrupole couplings lay typically 10% from the measured ones, but small ones can be far off, and in four salts with nearly degenerate d orbitals Fe's Mössbauer splittings were mostly 1.6 to 3 times too large."}, "notes": ["The gradients are for atoms at rest. Vzz is the tensor's principal value of largest size. A coupling is the size of eQVzz/h, for the isotope's tabulated quadrupole moment Q (Stone, IAEA, INDC(NDS)-0833, 2021). A site's number counts its element's sites in the structure's order.", "Spin–orbit coupling is left out, which can move the gradients at and beside Pu. In our tests it moved some heavy elements' by next to nothing, and Bi's in Bi₂Se₃ by over half.", "The gradients are those of the magnetic state, whose order, uneven filling of the orbitals or slight distortion can give a site a gradient or an asymmetry that the structure's symmetry forbids. Where it makes a site's atoms differ, the largest is given. An NQR line leaves out the hyperfine field of that order, which would split it.", "The remaining notes are on the crystal's structure and ground state.", "With spin–orbit coupling a gap in r²SCAN+U is usually too narrow, so it needn't be nearer the real one than the gap without.", "r²SCAN+U can choose the wrong magnetic order, or give one to a crystal that really has none."], "caution": "The crystal's structure or ground state is in some doubt; see the notes after the results.", "structure": {"cell": {"a": 14.281, "b": 6.909, "c": 8.119, "beta": 125.98}, "sites": [["Rb", "8f", 0.1733, 0.0137, 0.2306], ["Pu", "4e", 0, 0.5354, 0.25], ["F", "4e", 0, 0.8478, 0.25], ["F", "8f", 0.0745, 0.3751, 0.067], ["F", "8f", 0.1092, 0.292, 0.4283], ["F", "8f", 0.1707, 0.3813, 0.8596]], "relaxed_in": "r²SCAN+U (U = 1 eV on Pu)", "starting_structure": "a calculated one from the Alexandria database"}, "values": {"sites": {"Rb": {"Vzz_1e21_V_per_m2": 2.04, "asymmetry": 0.73, "Vzz_axis": "at 84° to its shortest bond (to F)", "isotope": "87Rb", "quadrupole_coupling_size_MHz": 6.59, "highest_NQR_line_MHz": 3.58}, "Pu": {"Vzz_1e21_V_per_m2": null}, "F1": {"Vzz_1e21_V_per_m2": 7.34, "asymmetry": 0.14}, "F2": {"Vzz_1e21_V_per_m2": 5.87, "asymmetry": 0.61}, "F3": {"Vzz_1e21_V_per_m2": 6.74, "asymmetry": 0.52}, "F4": {"Vzz_1e21_V_per_m2": 6.99, "asymmetry": 0.15}}}, "ground_state": {"method": "r²SCAN+U", "program": "dft", "energy_above_hull_meV_per_atom": 5, "magnetic_order": "ferromagnetic", "kind_of_order_is_decided_in_this_method": false}, "notes_on_the_results": {"notes": ["In 10²¹ V/m², Vzz comes out as +45.4 (asymmetry 0.73) at Pu. That isn't given as a value, since the f shell may be partly filled, and this calculation can't be relied on for which of its orbitals are filled.", "The remaining notes are on the crystal's structure and ground state.", "The crystal's relaxation moved far from the starting structure.", "The ground state's moments on plutonium are the spins alone, without the orbital moments that spin–orbit coupling brings. The real moments on plutonium, and their order, may be quite different, or they may vanish.", "The magnetic order is undecided, since the lowest states are too close to rank with confidence.", "The gap depends on the order: in r²SCAN+U and on the same k-points, another state, with opposed spins and no net moment, has a gap that is 0.05 eV wider.", "The electrons with a U may settle in several states, and this is the lowest that a search found in this cell."]}, "run_times": {"this_property": ["r²SCAN+U single point with electric field gradients (20 atoms, 128 k-points, spin-polarised): 58 s on 16 vCPUs (Intel Xeon)."]}}